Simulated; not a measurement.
{"formula": "CaSeBr", "space_group": "C2/m", "property": "relaxed structure and formation energy", "method": {"name": "r²SCAN+rVV10", "program": "dft"}, "notes": ["A learned potential took the relaxation's first steps, and DFT finished it. No distortion of lower symmetry was looked for, except any that an order of spins or orbitals brings, so the crystal may be unstable against one.", "The hull is built from a list of measured and predicted phases of these elements, in the same method. Most of those were relaxed by a learned potential and then loosely by DFT, which in a few left the potential's cell as it was.", "The formation energy is relative to fcc Ca, trigonal Se and solid Br₂.", "Our list of phases has no other structure of this formula, so none was compared.", "The gap in r²SCAN+rVV10 is typically 20 to 30% too narrow, by our tests."], "structure": {"cell": {"a": 7.079, "b": 13.723, "c": 4.123, "beta": 125.66}, "sites": [["Ca", "4g", 0, 0.1378, 0], ["Se", "4i", 0.2092, 0, 0.7298], ["Br", "4h", 0, 0.2894, 0.5]], "relaxed_in": "r²SCAN+rVV10", "before_relaxation": {"source": "a calculated one from the Alexandria database", "space_group": "C2/m", "cell": {"a": 7.173, "b": 14.004, "c": 4.201, "beta": 125.51}, "sites": [["Ca", "4g", 0, 0.1384, 0], ["Se", "4i", 0.2061, 0, 0.7512], ["Br", "4h", 0, 0.2874, 0.5]]}}, "values": {"formation_energy_eV_per_atom": -1.897, "energy_above_hull_meV_per_atom": 31, "cohesive_energy_eV_per_atom": 4.03, "band_gap_eV": 1.15, "gap_is_direct": false, "least_direct_gap_eV": 1.41, "density_g_per_cm3": 4.06, "volume_Å3_per_atom": 27.12, "magnetic_order": "none", "dimensions_of_bonding": 3, "is_polar": false, "nearest_neighbours_Å": {"Se–Se": 2.41, "Ca–Br": 2.93}, "neighbours": {"Ca": "4 Br (2 at 2.93 and 2 at 3.04 Å) and 4 Se (2 at 2.99 and 2 at 3.10 Å)", "Se": "1 Se at 2.41 Å and 4 Ca (2 at 2.99 and 2 at 3.10 Å)", "Br": "4 Ca (2 at 2.93 and 2 at 3.04 Å)"}, "shortest_distances_of_other_pairs_Å": {"Ca–Ca": 3.78}, "lowest_mixture_of_other_formulas": [{"formula": "CaBr2", "space_group": "R-3m", "share_of_atoms": 0.5, "formation_energy_eV_per_atom": -2.298, "structure_is_from": "Alexandria"}, {"formula": "CaSe", "space_group": "Fm-3m", "share_of_atoms": 0.333, "formation_energy_eV_per_atom": -2.337, "structure_is_from": "the Materials Project"}, {"formula": "Se", "share_of_atoms": 0.167}], "energy_above_that_mixture_meV_per_atom": 31}, "notes_on_the_results": {"notes": ["Through its 4 Se and 4 Br, Ca shares faces with 3 Ca, edges with 6 Ca, and corners with 2 Ca.", "The CaBr₂ in the mixture lies 7 meV per atom below a measured form, which is in space group Pnnm (COD 4031227).", "No moments survive from a start with parallel spins.", "The band gap is indirect, from the zone-boundary point k = (0, 1, 0) to a point near k = (0.5, 0, 0). The least direct gap lies at a point near k = (0.5, 0, 0). Here k is in the reciprocal axes of the conventional cell."], "on_the_method": {"known_error": "On compounds with a large volume per atom in our tests, it missed measured formation enthalpies by 0.06 eV per atom and volumes by 1.7% on average. Its competing phases and elements may have used any of our builds. Put on one zero, their energies agreed within 0.13 meV per atom in nine of ten, but about one magnetic run in fifty ended in another state."}}, "run_times": {"relaxation_and_ground_state": ["The learned potential PET-MAD, first guess at the structure, which DFT may not use (6 atoms): 17 s on 4 vCPUs (AMD EPYC).", "r²SCAN+rVV10 single point (6 atoms, 60 k-points, spin-polarised): 13 s on 4 vCPUs (Intel Xeon).", "r²SCAN+rVV10 relaxation, 2 runs (6 atoms, 60 k-points, 6 steps): 13 to 15 s each on 4 vCPUs (Intel Xeon).", "r²SCAN+rVV10 relaxation (6 atoms, 240 k-points, 5 steps): 12 s on 16 vCPUs (Intel Xeon).", "r²SCAN+rVV10 single point with band energies, 2 runs (6 atoms, 60 k-points): 10 s (bands at 16 k-points) and 19 s (bands at 123 k-points) on 4 vCPUs (Intel Xeon).", "Together these used 9.0 vCPU-minutes."]}}